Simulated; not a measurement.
{"property": "local vibrational modes of a defect", "host": "germanium", "formula": "Ge", "defect": "N on a site of Ge paired with a vacancy of Ge", "symbol": "N_Ge–v_Ge", "charge": "-3", "space_group_of_the_host": "Fd-3m", "series": ["Local modes of N on a site of Ge paired with another defect, in germanium", "Local modes of N_Ge–v_Ge in germanium, by charge", "Local modes of N_Ge–v_Ge(-3) across hosts"], "method": "Every value is calculated by DFT, and not measured, in the plane-wave PAW program VASP 6.6.1, and is in the meta-GGA r²SCAN unless it's under another method's name. The cell has 64 sites, on the measured lattice (at 298 K, doi:10.1107/S0021889875010965), with a shifted 2×2×2 k-mesh, a cutoff of 500 eV and the PAW files Ge_d and N_GW_new. Its charge has a uniform background, and its forces no correction for that. Each run began with a rough one in PBEsol, from neutral atoms, whose mismatch in charge can set off a BRMIX warning there. The form and spin that it starts from were the lowest at this charge in HSE06, in a search of many sites, shapes and spins in our DFT code, on an earlier build, in which this charge is stable for some Fermi levels. That leaves out states whose carrier spreads into the host's bands. Such a search misses a lower form in about 4% of cases. r²SCAN relaxed that start, and moved the light atom (N#1) by ±0.02 Å along three axes. The other force constants began as the perfect supercell's in r²SCAN, with guessed springs for new bonds. Those that a local mode needs were then calculated, by further moves along it, until at least 95% of it lay along calculated moves. That analysis is by our own code. To compare methods, r²SCAN, the screened hybrid HSE06 and the GGAs PBEsol and RPBE were each set to relax the defect in a cell of 64 sites with one k-point, and to move it there along the highest of those modes, up to three (only the highest of a degenerate set), allowing for a small change in their shape. All keep that one lattice. Each method's own would change its values. There is no dispersion term, spin–orbit coupling, temperature or zero-point expansion of the lattice.", "lab_check": "For modes of heavier atoms, r²SCAN passed a check against 45 measured lines in semiconductors, with none in an oxide. It found no mode for one. Its harmonic values of the rest were 2.0% off on average and 9% at worst, and its changes between defects in one host were 8% off, with the right sign in 269 of the 270 that were over 3%. HSE06 was about 2% off, and PBEsol and RPBE 3 to 4% too low. Over both H and heavier atoms, 45 isotope shifts were 4.6% off. Most of the measured lines were read in abstracts, reviews and tables, and no mode in a gap of the host's bands was among them.", "known_error": "No larger cell was tried in this host. In silicon, a cell of this size with this k-mesh mostly gave wavenumbers up to 3% lower than one of 216 sites, and another structure for H beside Pt or Ag. Harder PAW files at 950 eV changed 115 defects' modes by 0.5% on average and 7% at most. Moving every atom changed three defects' by at most 0.2%. A mode near a band's edge can count as local in one cell and not in another, and one can be missed if it's weakly localised, above all in a gap, or if it lies mostly on a displaced neighbour. Under 1,000 cm⁻¹ HSE06's values, which come from its forces, are now and then rough. ", "definitions": "A local mode here lies outside the perfect crystal's phonon bands (over 1% above their top, or in a gap and 2.5% clear of them), and has at least 30% of its kinetic energy on the light atoms and their neighbours. The defect's other atoms may have modes of their own, which are given apart, and only where they were calculated and lie over 2% above the bands. The point group is that of the atoms within about 3 Å of the defect, to 0.05 Å. Modes that it makes degenerate are given as one, at their mean, since the cell's shape and its k-points can split them, and can lower the point group too. Wavenumbers are harmonic unless they're called anharmonic, and are for each element's commonest isotope. Whether a mode shows in infrared absorption or Raman scattering isn't calculated. A light atom's force constants and own wavenumbers are with every other atom held, along its three principal axes, and aren't lines of a spectrum. Its quartiles are those of the wavenumbers among which its kinetic energy along that axis is shared once all atoms move. Inside the host's bands these are rough, since they rest mostly on the perfect crystal's force constants, and are no sharp lines. A small v is a vacancy.", "notes": ["In the search this charge was stable over less than 0.15 eV of Fermi levels in HSE06 and not stable in r²SCAN, so it may not occur in equilibrium.", "In r²SCAN an empty level lies only 0.06 eV above a filled one of the same spin, which can soften its modes too much."], "structure_in_r²SCAN": {"shape": "One N lies 0.52 Å from a 4-fold site of Ge, with 3 Ge at 1.96 Å. A 4-fold site of Ge is empty, 2.97 Å from the N.", "point_group": "C3v", "atoms_Å": {"N#1": "0.000 0.000 0.000", "Ge#2": "-0.960 1.415 -0.958", "Ge#3": "-0.959 -0.959 1.416", "Ge#4": "1.415 -0.960 -0.958"}, "largest_force_left_eV/Å": 0.006}, "electrons_in_r²SCAN": {"net_spin_μB": 0, "least_gap_within_one_spin_at_the_k_point_eV": 0.06, "energies_of_other_net_spins_above_it_unrelaxed_with_64_sites_and_one_k_point_eV": {"2 μB": 0.4}}, "top_of_the_host's_phonon_bands_in_r²SCAN": "297 cm⁻¹, from the force constants of a perfect cell of 216 sites.", "local_modes": [{"r²SCAN_wavenumber_cm⁻¹": 543, "degeneracy": 2, "split_in_this_cell_into_cm⁻¹": [543, 543], "lies": "83% above the host's phonon bands", "shares_of_its_kinetic_energy": {"N#1": 0.92, "Ge#2": 0.03, "Ge#3": 0.03, "Ge#4": 0.03}, "isotopes_in_r²SCAN": [{"change": "¹⁵N in place of ¹⁴N at N#1", "wavenumber_cm⁻¹": 526, "shift_cm⁻¹": -16.9}], "by_method_with_64_sites_and_one_k_point_cm⁻¹": {"r²SCAN": 547, "HSE06": 567, "PBEsol": 532, "RPBE": 524}, "methods'_range_as_%_of_their_mean": 7.9}], "light_atoms_in_r²SCAN": [{"atom": "N#1", "neighbours_Å": {"Ge#3": 1.96, "Ge#4": 1.96, "Ge#2": 1.96}, "principal_axes": [{"axis": "0.70 -0.72 0.02", "force_constant_eV/Å²": 14.1, "own_wavenumber_cm⁻¹": 523, "quartiles_cm⁻¹": [540, 540, 540]}, {"axis": "0.42 0.39 -0.82", "force_constant_eV/Å²": 14.0, "own_wavenumber_cm⁻¹": 522, "quartiles_cm⁻¹": [540, 540, 540]}, {"axis": "-0.58 -0.58 -0.58", "force_constant_eV/Å²": 2.91, "own_wavenumber_cm⁻¹": 238, "quartiles_cm⁻¹": [190, 260, 260]}]}], "bonds_by_method_with_64_sites_and_one_k_point_Å": {"mean from N#1 to Ge#3, Ge#4 and Ge#2": {"r²SCAN": 1.964, "HSE06": 1.954, "PBEsol": 1.959, "RPBE": 1.977}}, "host_crystal": {"primitive_cell_Å": ["0.0000 2.8289 -2.8289", "-2.8285 -2.8288 0.0000", "0.0000 2.8289 2.8289"], "supercell_matrices": {"64 sites": [[2, 4, 2], [2, 0, 2], [2, 0, -2]]}}, "run_times": ["r²SCAN relaxation, force constants and local modes, in VASP, in the small cell, on a 2×2×2 k-mesh (63 atoms): 4,180 s on 32 vCPUs (AMD EPYC).", "r²SCAN relaxation and displacements, in VASP, in the small cell (63 atoms): 1,870 s on 16 vCPUs (AMD EPYC).", "HSE06 relaxation and displacements, in VASP, in the small cell (63 atoms): 2,683 s on 32 vCPUs (AMD EPYC).", "PBEsol relaxation and displacements, in VASP, in the small cell (63 atoms): 792 s on 16 vCPUs (Intel Xeon).", "RPBE relaxation and displacements, in VASP, in the small cell (63 atoms): 642 s on 16 vCPUs (AMD EPYC).", "r²SCAN single point at another spin, in VASP, in the small cell (63 atoms): 179 s on 32 vCPUs (AMD EPYC)."]}